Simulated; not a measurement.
{"formula": "PtSnSe", "space_group": "Pca2_1", "property": "point defect", "of": {"defect": "Sb on Se's site"}, "method": {"name": "r²SCAN supercell at one k-point, searched from several starting structures in PBEsol, corrected for its size, and set against HSE06's band edges", "program": "VASP 6.6.1, with our DFT code for the band edges and the permittivity, and pydefect 0.10.1 for the correction", "known_error": "Twenty-four acceptors' levels were 0.26 eV from measured ones on average, and mostly too deep; formation energies were 0.5 eV off for Schottky and Frenkel pairs, nearly all in halides, and a like calculation of neutral oxygen vacancies was 0.8 eV off."}, "notes": ["Charges from +1 to −1 were calculated, in a supercell of 48 atoms whose images lie 10.9 Å apart. There, at one mean-value k-point, away from Γ, VASP relaxed eight defect structures with PBEsol, and then, with r²SCAN, the best at each charge that the defect held. A relaxation stops, often at its first step in the second functional, once it is predicted to gain under 4 meV more in the first or 8 meV in the second, and that gain is counted. One that runs out of steps may have up to 50 meV left. The size correction (after Kumagai and Oba) uses a static permittivity of 25 to 29 by axis.", "This method can miss carriers that trap themselves on low-spin Co in its oxides, so it may miss one on Pt here, and a shallow level may in truth be deep.", "Only the nearest neighbours are listed, so longer bonds may be left out."], "caution": "The crystal's structure or ground state is in some doubt; see the notes after the results.", "structure": {"cell": {"a": 6.319, "b": 6.335, "c": 6.297}, "sites": [["Pt", "4a", 0.0009, 0.2457, 0], ["Sn", "4a", 0.1207, 0.6276, 0.1201], ["Se", "4a", 0.1223, 0.1286, 0.3783]], "relaxed_in": "r²SCAN", "starting_structure": "a calculated one from the Materials Cloud three-dimensional crystals database, as copied in the data set Massive Atomic Diversity"}, "values": {"host_band_gap_eV": 0.64, "stable_charges": [0, -1], "transition_levels": [{"charges": "0/-1", "above_valence_band_eV": 0.01, "below_conduction_band_eV": 0.64, "kind": "shallow acceptor"}], "formation_energy_with_fermi_level_at_valence_band_top_eV": {"0": 1.1, "-1": 1.11}, "formation_energy_with_fermi_level_in_mid_gap_eV": 0.79, "growth_for_these_energies": {"favours_the_defect": "most", "chemical_potentials_from_elements_at_0_K_eV": {"Sb": -0.29, "Se": -0.7}, "in_equilibrium_with": ["solid PtSn from the Materials Project", "solid SnSe from the Materials Project", "solid Pt₃SnSb₅ (structure by analogy)"]}}, "ground_state": {"method": "r²SCAN", "program": "our DFT code", "energy_above_hull_meV_per_atom": 0, "magnetic_order": "none"}, "notes_on_the_results": {"notes": ["Aligned by the mean electrostatic potential, HSE06's valence-band top lies 0.18 eV below r²SCAN's, and its conduction-band bottom 0.03 eV above r²SCAN's, whose gap is 0.43 eV with the supercell's settings. These values leave out spin–orbit coupling, which hardly changes the ground state's gap. Unless it is said below, a deep level stays put while those edges move, so its depth changes by that edge's shift.", "The level (0/−1) is shallow: no deeper state of its hole was found by a search that began in PBEsol, and a hydrogen-like model with a calculated band mass of 0.34 free-electron masses binds it by under 0.01 eV.", "At a charge of −1, it has 3 Pt at 2.65 Å and 1 Sn at 2.76 Å, where Se had 3 Pt at 2.61 Å and 1 Sn at 2.66 Å.", "The remaining notes are on the crystal's structure and ground state.", "In r²SCAN, a gap as narrow as this crystal's is often half the real one, or less."]}, "run_times": {"this_property": ["Our DFT code, r²SCAN single point (12 atoms, 36 k-points): 12 s on 4 vCPUs (AMD EPYC).", "Our DFT code, HSE06 single point with band energies, 2 runs (12 atoms, 54 k-points): 1.8 min (bands at 1 k-point) and 2.9 min (bands at 6 k-points) on 16 vCPUs (AMD EPYC).", "Our DFT code, HSE06 single point (12 atoms, 54 k-points): 75 s on 16 vCPUs (AMD EPYC).", "Our DFT code, r²SCAN single point with band energies (12 atoms, 5×5×5 k-mesh, bands at 4 k-points): 19 s on 4 vCPUs (AMD EPYC).", "Our DFT code, r²SCAN DFPT Γ-point phonons, permittivity and Born charges with their ground state (12 atoms, 150 k-points, 576-point k-mesh for the density and further k-points of its own for the field's response): 5.6 min on 16 vCPUs (AMD EPYC).", "pydefect, finite-size charge corrections, 7 runs: 2 to 3 s each on 4 vCPUs (Intel Xeon), summing to 15 s.", "Its runs, timed or not, include those on the perfect crystal, and any on an element, but not those behind its hull of competing phases."]}}